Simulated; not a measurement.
{"fragment": "EtCp", "formula": "C7H9", "abbreviations": {"EtCp": "ethylcyclopentadienyl, C7H9"}, "face": "Rh(111)", "about": "Part of a network of reactions for the thermal atomic layer deposition of Rh on itself. The slab was cut from the crystal at rev-vdW-DF2's lattice (a = 3.811 Å), and is 6.6 Å thick, with its lowest 50% of atoms held. In rev-vdW-DF2's tests of this slab with Cl, CO and an adatom, a finer k-mesh than the energies' moved an energy of adsorption by up to 0.01 eV (0.6%), a wider cell (where the site was the same) by 0.04 eV (2.1%), and more held layers by 0.06 eV (3.0%), where the percentages are of those energies' mean size. The clean slab has no moment in rev-vdW-DF2, but r²SCAN+rVV10 has a magnetic state that is 3 meV an atom lower, which isn't used.", "method": "Plane-wave PAW DFT. rev-vdW-DF2 made the structures and vibrations, from starts that learned potentials proposed, and r²SCAN+rVV10, optB88-vdW and RPBE are single points on those structures. optB88-vdW is close kin to rev-vdW-DF2, so their agreement shows little, and RPBE has no dispersion, so it binds large fragments too weakly. A star marks what is adsorbed. Each fragment is alone in its cell on a clean face, where a film that grows is crowded and rough. Energies are electronic, with no zero-point energy unless they say so. The slab is Rh64, with its lowest 32 atoms held, in a cell of 1.01 nm² by 25 Å, with a dipole correction. Its k-mesh is 2×2 shifted for structures and 3×3 shifted for energies, which are extrapolated from a Gaussian smearing of 0.2 eV. Each energy had a search for lower electronic states. rev-vdW-DF2's also tested for a magnet, and the other methods have spin only where it found one. Free molecules and solids were relaxed in rev-vdW-DF2 too, in cells and meshes of their own, and each method has one cutoff for them and the slab. Atoms count as bonded within 1.22 times the sum of their covalent radii plus 0.1 Å, and hollows of different stacking aren't told apart. Wavenumbers are with the slab held still, so by the reduced mass the stretch of a bond to one of its atoms is too low, by up to about half where that atom is much the lighter.", "search": "The learned potential PET-MAD relaxed 112 starts, which were made by docking it at random sites. It then tried 96 changes to the lowest. Another learned potential relaxed 144 more starts. DFT relaxed 5 of the proposed structures.", "known_errors": ["Against 9 binding energies of H, O and small molecules on Ru, Rh and Ir, derived from measurements, the mean absolute error was 0.33 eV (29% of the mean size) in rev-vdW-DF2, 0.49 (43%) in r²SCAN+rVV10, 0.33 (29%) in optB88-vdW and 0.29 (25%) in RPBE. In rev-vdW-DF2, all of them were too strong. RPBE's error is mostly that of NH₃ and two alkanes, which it binds too weakly or not at all. In rev-vdW-DF2, 7 differences between them of over 0.2 eV (0.61 on average) were 25% off, and 100% had the right sign. So rev-vdW-DF2 missed our pass mark (0.2 eV and 25%, with differences under 50% off and 85% right in sign). Trends between faces are barely tested. No measured case had a halogen, a precursor or a large ligand, or was on Mo or a compound.", "A random 75 early fragments were searched again, about three times as hard and from another seed. In rev-vdW-DF2 that found a state over 0.1 eV lower (3% of a mean formation energy) in 6 of them, by at most 0.8 eV. The larger ones among them had had about 50 to 65 starts on PET-MAD, where later ones have 112."], "first_starts_that_became_something_else_on_PET-MAD": {"cyclo[C(CH2CH3)CCHCHCH]* + H*": 2, "cyclo[C(CH2CH3)CHCCHCH]* + H*": 2, "[CH3][CH2][C]1[CH][CH]2[CH][CH]12*": 1, "cyclo[C(CH2CH3)CCCHCH]* + 2 H*": 1}, "formation_energy_eV": {"reaction": "7 CH4(g) → (EtCp)* + 9.5 H2(g)", "rev-vdW-DF2": 4.58, "r²SCAN+rVV10": 5.1, "optB88-vdW": 4.65, "RPBE": 7.28, "range": "2.70 eV, 50% of their mean size (0.52 eV without RPBE)", "signs": "agree"}, "in_rev-vdW-DF2": {"bonded": "C to 1 Rh (×5)", "bonds_to_the_slab_Å": {"C8–Rh(s)": [2.23], "C9–Rh(s)": [2.11], "C11–Rh(s)": [2.19], "C13–Rh(s)": [2.17], "C15–Rh(s)": [2.19]}, "own_bonds_Å": {"C1–C5": 1.52, "C5–C8": 1.51, "C8–C9": 1.49, "C9–C11": 1.48, "C11–C13": 1.44, "C8–C15": 1.44, "C13–C15": 1.48}, "bader_charge_e": -0.13, "bader_charges_e": {"C1": 0.02, "C5": 0.05, "C8": -0.07, "C9": -0.09, "C11": -0.09, "C13": -0.09, "C15": -0.09}, "work_function_eV": {"clean": 5.43, "with_it": 4.31}, "d_band_centre_of_the_bonded_atoms_when_clean_eV": -1.77, "largest_move_of_a_slab_atom_Å": 0.2, "wavenumbers_cm-1": "62 96 114 129 142 219 227 315 355 377 432 565 585 617 734 753 774 793 815 856 885 946 956 966 1021 1026 1038 1109 1180 1220 1243 1281 1314 1321 1350 1374 1398 1405 1430 2754 2802 2889 2968 3017 3017 3070 3078 3088", "poses_and_their_eV_above_it_on_the_structures_mesh": [["C to 1 Rh (×5)", 0.0], ["C to 1 Rh (×5)", 0.04], ["C to 1 Rh (×5)", 0.05], ["C to 1 Rh (×5)", 0.12]], "structure_Å": "C1 0.00 0.00 3.23; H2 0.51 0.71 3.90; H3 0.01 -0.99 3.70; H4 0.61 -0.07 2.30; C5 -1.42 0.44 2.92; H6 -2.00 0.49 3.86; H7 -1.94 -0.36 2.33; C8 -1.59 1.77 2.23; C9 -2.95 2.36 2.10; H10 -3.78 1.90 2.65; C11 -2.77 3.83 2.15; H12 -3.55 4.50 2.51; C13 -1.37 4.13 2.19; H14 -0.94 5.05 2.58; C15 -0.63 2.84 2.22; H16 0.38 2.77 2.63; Rh(s) -0.72 2.02 0.20; Rh(s) -3.44 2.03 0.07; Rh(s) -2.08 4.40 0.15"}, "run_times": ["a search for a fragment's poses with the learned potential PET-MAD (80 atoms): 483 s on 16 vCPUs (AMD EPYC).", "relaxations with a learned potential, and not DFT (80 atoms): 17 s on one shared H100.", "rev-vdW-DF2 relaxation of a slab, 6 runs (64 to 80 atoms): 27 to 686 s each on 16 vCPUs (AMD EPYC, Intel Xeon).", "rev-vdW-DF2 single point on a slab, with a search for lower electronic states, 3 runs (64 to 80 atoms): 18 to 1,309 s each on 16 vCPUs (AMD EPYC, Intel Xeon).", "r²SCAN+rVV10 single point on a slab, with a search for lower electronic states, 2 runs (64 to 80 atoms): 101 to 863 s each on 16 vCPUs (AMD EPYC, Intel Xeon).", "optB88-vdW single point on a slab, with a search for lower electronic states, 2 runs (64 to 80 atoms): 40 to 86 s each on 16 vCPUs (AMD EPYC, Intel Xeon).", "RPBE single point on a slab, with a search for lower electronic states, 2 runs (64 to 80 atoms): 29 to 38 s each on 16 vCPUs (AMD EPYC).", "rev-vdW-DF2 force constants of an adsorbate by finite differences in the DFT code, 3 runs (80 atoms): 433 to 800 s each on 16 vCPUs (AMD EPYC, Intel Xeon)."]}